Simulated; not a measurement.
{"formula": "La2CuSb4", "space_group": "P-4m2", "property": "relaxed structure and formation energy", "method": {"name": "r²SCAN+rVV10", "program": "dft", "known_error": "On compounds with a large volume per atom in our tests, it missed measured formation enthalpies by 0.06 eV per atom and volumes by 1.7% on average. Its competing phases and elements may have used one too. Put on one zero, their energies agreed within 0.13 meV per atom in nine of ten, but about one magnetic run in fifty ended in another state."}, "notes": ["A learned potential took the relaxation's first steps, and DFT finished it. No distortion of lower symmetry was looked for, except any that an order of spins or orbitals brings, so the crystal may be unstable against one.", "The values with spin–orbit coupling rest on a further run, with no atom moved. All the others leave it out.", "The hull is built from a list of measured and predicted phases of these elements, in the same method. Most of those were relaxed by a learned potential and then loosely by DFT, which in a few left the potential's cell as it was.", "In our tests the cohesive energies of 22 transition metals missed by 0.4 eV per atom on average, and a compound carries its elements' errors in proportion.", "The states at the Fermi level are averaged over about 0.1 eV.", "A label such as Sb1 counts that element's sites, in the structure's order.", "The formation energy is relative to double hcp La, fcc Cu and rhombohedral Sb.", "Our list of phases has no other structure of this formula, so none was compared."], "values": {"formation_energy_eV_per_atom": -0.925, "energy_above_hull_meV_per_atom": 6, "cohesive_energy_eV_per_atom": 4.32, "band_gap_eV": 0.0, "states_at_fermi_level_per_eV_per_atom": 0.35, "unenhanced_sommerfeld_coefficient_mJ_per_K2_per_mol_of_atoms": 0.82, "density_g_per_cm3": 7.12, "volume_Å3_per_atom": 27.59, "magnetic_order": "none", "formation_energy_with_spin_orbit_eV_per_atom": -0.93, "band_gap_with_spin_orbit_eV": 0.0, "states_at_fermi_level_with_spin_orbit_per_eV_per_atom": 0.36, "dimensions_of_bonding": 3, "is_polar": false, "nearest_neighbours_Å": {"Cu–Sb": 2.56, "Sb–Sb": 3.12, "La–Cu": 3.22}, "neighbours": {"La": "2 Cu at 3.22 Å and 9 Sb (4 at 3.29, 4 at 3.42 and 1 at 3.65 Å)", "Cu": "4 Sb at 2.56 Å and 4 La at 3.22 Å", "Sb1": "4 Sb at 3.12 Å and 4 La at 3.42 Å", "Sb2": "4 Sb at 3.12 Å and 4 La at 3.42 Å", "Sb3": "2 Cu at 2.56 Å (119° apart) and 5 La (4 at 3.29 and 1 at 3.65 Å)"}, "lowest_mixture_of_other_formulas": [{"formula": "La4Cu3Sb8", "space_group": "I-42m", "share_of_atoms": 0.714, "formation_energy_eV_per_atom": -0.885, "structure_is_from": "the Materials Project"}, {"formula": "LaSb2", "space_group": "Cmce", "share_of_atoms": 0.286, "formation_energy_eV_per_atom": -1.043, "structure_is_from": "the Materials Project"}], "energy_above_that_mixture_meV_per_atom": 6}, "structure": {"cell": {"a": 4.412, "c": 9.921}, "sites": [["La", "2g", 0, 0.5, 0.2364], ["Cu", "1a", 0, 0, 0], ["Sb", "1c", 0.5, 0.5, 0.5], ["Sb", "1d", 0, 0, 0.5], ["Sb", "2g", 0, 0.5, 0.8686]], "relaxed_in": "r²SCAN+rVV10", "before_relaxation": {"source": "a calculated one from the Alexandria database", "space_group": "P-4m2", "cell": {"a": 4.461, "c": 9.863}, "sites": [["La", "2g", 0, 0.5, 0.2364], ["Cu", "1a", 0, 0, 0], ["Sb", "1c", 0.5, 0.5, 0.5], ["Sb", "1d", 0, 0, 0.5], ["Sb", "2g", 0, 0.5, 0.8652]]}}, "notes_on_the_results": {"notes": ["The relaxed crystal is itself among the listed phases, one from Alexandria.", "No lower state came from starting with parallel spins."]}, "run_times": {"relaxation_and_ground_state": ["The learned potential PET-MAD, first guess at the structure, which DFT may not use (7 atoms): 10 s on 4 vCPUs (AMD EPYC).", "r²SCAN+rVV10 single point, 5 runs (7 atoms): from 15 s (192 k-points, light settings) to 31 s (486 k-points) on 4 vCPUs (AMD EPYC), summing to 1.9 min.", "r²SCAN+rVV10 relaxation, 2 runs (7 atoms): 14 s (196 k-points, 6 steps) and 17 s (486 k-points, 5 steps) on 16 vCPUs (AMD EPYC).", "r²SCAN+rVV10 single point with band energies (7 atoms, 256 k-points, bands at 126 k-points): 13 s on 16 vCPUs (AMD EPYC).", "r²SCAN+rVV10 single point with density of states (7 atoms, 147 k-points, 1,176-point k-mesh for the density of states): 11 s on 16 vCPUs (AMD EPYC).", "r²SCAN+rVV10+SOC single point with density of states (7 atoms, 147 k-points, 1,176-point k-mesh for the density of states): 46 s on 16 vCPUs (AMD EPYC).", "Together these used 35 vCPU-minutes."]}}